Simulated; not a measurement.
{"subject": "A step of wet etching: the Si–Si bond of Si(OH)₃–SiF₃, attacked in water by F⁻, with 3 further water molecules", "context": "The cluster is a free molecule that stands for one site of silicon, with no lattice to hold it. The etchant is met in ammonium fluoride and buffered HF. Clusters and etchants are crossed systematically, so this needn't be a workable etch, and one step's rate isn't a film's etch rate.", "cluster_smiles": "O[Si:1](O)(O)[Si:2](F)(F)F", "etchant_smiles": "[F-:3]", "numbered_atoms": "1 is the centre, 2 leaves it, and 3 or an atom like it attacks. Protons on N, O, S and halogens are free to move, so the names are of the starting forms.", "total_charge": -1, "method": {"search": "A learned potential (OrbMol-v2), with a correction for the solvent that we fitted to DFT, searched at random for the complexes, intermediates and saddles, with protons passing directly or by way of the other molecules. It kept only paths on which the named etchant breaks the named bond, though a water may bind the centre too, and which leave the cluster's other bonds whole. So an attack by another of the molecules, on another bond or on a capping group may be faster. Most of that search ran on a quicker network that we taught to copy the potential, which then refined the lowest. All structures are closed shells, so no path by way of radicals, or of the solid's own electrons and holes, was searched.", "structures_and_vibrations": "B3LYP-D4 in PySCF, in a C-PCM continuum of water with SMD's radii (but at least 2 Å for metals), then converged the lowest candidates, followed each saddle downhill to both its ends by relaxations in short steps, and gave the vibrations, by differences of its forces. Its basis is def2-SVP on H to F, and def2-TZVP on heavier atoms without the main groups' f functions, with diffuse functions on N, chalcogens and halogens. Every structure, vibration and energy here is from DFT or beyond. ", "energies": "Final energies are single points by PySCF, in the def2-TZVPD basis with density fitting, in SMD's continuum of water at 25 °C, with SMD18's radii for Br and I and at least 2 Å for each metal. Elements past Kr have def2's scalar-relativistic core potentials, and there is no other relativity, no spin–orbit coupling and no counterpoise correction. The second continuum is C-PCM, with 1.2 times the van der Waals radii (1.32 Å for H, and at least 2.4 Å for metals) and no surface tensions. The values in a vacuum are on the same structures. There most ions with two or more negative charges don't bind their last electrons, which only the basis holds in. CCSD(T) is a composite estimate of its basis limit in a vacuum, with ωB97M-V's solvation energy added: Hartree–Fock in quadruple zeta, MP2's correlation extrapolated from triple and quadruple zeta (both by PySCF), and Psi4's DLPNO-CCSD(T) less its local MP2 in triple zeta, with its normal cut-offs, but for a tight one on pairs and looser ones on triples. The bases are jun-cc-pV(n+d)Z for H, B to F and Al to Cl, cc-pwCVnZ for the d block, and aug-cc-pwCVnZ less its highest diffuse shell for the heavier p block, with core potentials from Cu on. The d block's outer cores and the heavier p block's d shells are correlated, and other cores are frozen. On 14 small reactions of ours, the local approximation was 0.014 eV (0.6% of their mean size) from canonical CCSD(T) on average, and at most 0.04 eV (3%), and bound every complex a little too weakly.", "charges_and_bond_orders": "Charges, Wiberg's bond orders (both in intrinsic atomic orbitals) and frontier levels are ωB97M-V's in SMD. Atoms are numbered by their lines in that point's own structure, and angles are in degrees.", "free_energies": "A free energy adds to each method's energy the zero-point and thermal terms of a rigid rotor and harmonic oscillator, with Grimme's free-rotor entropy for soft modes, at 1 mol/L. Each state is the lowest arrangement that was found for it, with no symmetry number or entropy of conformers, so values are for one bond. Changes of conformer and of hydrogen bonds, the moves of protons away from an intermediate's centre or within the reactants' and products' complexes, and a metal's uptake of water are all taken to be fast.", "barriers_and_rates": "The barrier is the largest rise in free energy along the path, from the separate reactants, their complex, or any intermediate that is reached before that rise's top. B3LYP-D4, with estimated thermal terms, judges which minima off the path are so reached. But where such a minimum seemed deep enough to raise the barrier, and its way in lay within about 30 kJ/mol of that top, ωB97M-V at 25 °C settles it for all methods. Every method's barrier is along the path that is lowest by ωB97M-V, which needn't be its own lowest. Rates are Eyring's, with no tunnelling or recrossing. The continuum is that of pure water at 25 °C at every temperature, which is a rough stand-in for a hot or concentrated bath, and its own entropy is counted in the energy. Bringing molecules together costs a gas's entropy here, so a barrier from the separate reactants probably grows too fast with temperature, by roughly 15 kJ/mol in 100 K, and these rates give no reliable activation energy."}, "known_errors": "These calculations missed their check against measurements, in every method. On 31 measured rates of molecules in water, ωB97M-V's barriers are 13 kJ/mol (17%) off on average, which is over a hundredfold in rate. It orders 49 of 53 clearly different pairs of molecules' rates rightly, but its differences are about as far off as the measured ones are large. Against 19 etch rates of Si, Ge and their compounds, each taken as one site's barrier, it's 27 kJ/mol (30%) off, and orders only 16 of 21 clear pairs rightly, so it doesn't predict selectivities. Its 22 activation energies are 30 kJ/mol (51%) too low on average. No molecule tested an oxidation, fluoride's attack on Si, or any bond of Si or Ge but Si–O, and nothing tested HfO₂, ZrO₂, a low-k film or any III–V compound but AlN. For Si–Si and Si–H bonds, ωB97M-V's barriers are 4 kJ/mol (5%) off on average against five etch rates of silicon, in baths with no oxidant. In our own tests, three new searches in place of the one, with an earlier and less thorough way of following them up, moved 102 barriers by 4 kJ/mol (6%) on average, 13 of them by over 10, and by at most 26. Converging and vibrating the structures again in a triple-zeta basis on every atom moved 21 smaller cases' barriers by 1.2 kJ/mol (1.4%) on average, and by at most 4. The forces leave out the grid's response. Adding it, on a finer grid, moved 34 structures' free energies by 0.3 kJ/mol on average (0.4% of a typical barrier), and by at most 3.", "separate_reactants": {"about": "The zero of every level is the cluster alone at 1 mol/L, and the etchant together with its waters at 1 mol/L, each in the continuum.", "cluster": {"centre": "Si2", "centre's_charge": 1.54, "centre's_neighbours": [{"atoms": "Si2–Si5", "group": "Si(F)(F)(F), which leaves", "length_ang": 2.335, "bond_order": 0.81, "charge": 1.6}, {"atoms": "Si2–O1", "group": "OH", "length_ang": 1.63, "bond_order": 0.78, "charge": -0.9, "hydrogen_bonds_accepted": 0, "angle_from_the_leaving_atom": 102}, {"atoms": "Si2–O3", "group": "OH", "length_ang": 1.631, "bond_order": 0.75, "charge": -0.91, "hydrogen_bonds_accepted": 0, "angle_from_the_leaving_atom": 111}, {"atoms": "Si2–O4", "group": "OH", "length_ang": 1.631, "bond_order": 0.75, "charge": -0.91, "hydrogen_bonds_accepted": 0, "angle_from_the_leaving_atom": 111}], "highest_filled_eV": -11.007, "lowest_empty_eV": 0.698}, "etchant_with_its_waters": {"molecules": "F⁻ + 3 H₂O", "highest_filled_eV": -11.043, "imaginary_modes_counted_as_real_per_cm": ["44i"]}}, "mechanism": "associative: the centre takes a new group, and the bond breaks afterwards", "lowest_path_found": [{"point": "the reactants' complex", "molecules": "Si₂H₃O₃F₃ + F⁻ + 3 H₂O", "free_energy_at_25_C_kJ_per_mol": {"ωB97M-V": 4.8, "PBE0-D3(BJ)": -1.1, "r²SCAN-D4": -5.3, "LC-ωPBE-D3(BJ)": 8.5, "ωB97M-V in C-PCM": -5.1}, "energy_without_thermal_terms_by_ωB97M-V_kJ_per_mol": -69.7, "centre": "Si2", "centre's_charge": 1.5, "centre's_neighbours": [{"atoms": "Si2–Si5", "group": "Si(F)(F)(F), which leaves", "length_ang": 2.335, "bond_order": 0.81, "charge": 1.59}, {"atoms": "Si2–O1", "group": "OH", "length_ang": 1.634, "bond_order": 0.75, "charge": -0.94, "hydrogen_bonds_accepted": 0, "angle_from_the_leaving_atom": 109}, {"atoms": "Si2–O3", "group": "OH", "length_ang": 1.623, "bond_order": 0.8, "charge": -0.95, "hydrogen_bonds_accepted": 0, "angle_from_the_leaving_atom": 106}, {"atoms": "Si2–O4", "group": "OH", "length_ang": 1.628, "bond_order": 0.78, "charge": -0.94, "hydrogen_bonds_accepted": 0, "angle_from_the_leaving_atom": 103}]}, {"point": "saddle 1", "what": "Between the two ends of its descents, Si2–F9 forms.", "unstable_mode_per_cm": "138i", "that_mode_mostly_changes": ["Si2–F9"], "free_energy_at_25_C_kJ_per_mol": {"ωB97M-V": 22.7, "PBE0-D3(BJ)": 28.3, "r²SCAN-D4": 20.1, "LC-ωPBE-D3(BJ)": 32.9, "ωB97M-V in C-PCM": 16.9}, "energy_without_thermal_terms_by_ωB97M-V_kJ_per_mol": -53.1, "centre": "Si2", "centre's_charge": 1.5, "centre's_neighbours": [{"atoms": "Si2–Si5", "group": "Si(F)(F)(F), which leaves", "length_ang": 2.344, "bond_order": 0.81, "charge": 1.59}, {"atoms": "Si2–O1", "group": "OH", "length_ang": 1.625, "bond_order": 0.78, "charge": -0.93, "hydrogen_bonds_accepted": 0, "angle_from_the_leaving_atom": 99}, {"atoms": "Si2–O3", "group": "OH", "length_ang": 1.649, "bond_order": 0.74, "charge": -0.91, "hydrogen_bonds_accepted": 0, "angle_from_the_leaving_atom": 100}, {"atoms": "Si2–O4", "group": "OH", "length_ang": 1.649, "bond_order": 0.73, "charge": -0.91, "hydrogen_bonds_accepted": 0, "angle_from_the_leaving_atom": 99}, {"atoms": "Si2–F9", "group": "F", "length_ang": 2.425, "bond_order": 0.14, "charge": -0.68, "hydrogen_bonds_accepted": 2, "angle_from_the_leaving_atom": 173}]}, {"point": "intermediate 1", "what": "an adduct", "molecules": "Si₂H₃O₃F₄⁻ + 3 H₂O", "free_energy_at_25_C_kJ_per_mol": {"ωB97M-V": -17.3, "PBE0-D3(BJ)": -7.6, "r²SCAN-D4": -9.8, "LC-ωPBE-D3(BJ)": -3.8, "ωB97M-V in C-PCM": -23.8}, "energy_without_thermal_terms_by_ωB97M-V_kJ_per_mol": -90.7, "centre": "Si2", "centre's_charge": 1.61, "centre's_neighbours": [{"atoms": "Si2–Si5", "group": "Si(F)(F)(F), which leaves", "length_ang": 2.42, "bond_order": 0.71, "charge": 1.45}, {"atoms": "Si2–O1", "group": "OH", "length_ang": 1.682, "bond_order": 0.68, "charge": -0.92, "hydrogen_bonds_accepted": 0, "angle_from_the_leaving_atom": 86}, {"atoms": "Si2–O3", "group": "OH", "length_ang": 1.688, "bond_order": 0.66, "charge": -0.89, "hydrogen_bonds_accepted": 1, "angle_from_the_leaving_atom": 89}, {"atoms": "Si2–O4", "group": "OH", "length_ang": 1.691, "bond_order": 0.65, "charge": -0.89, "hydrogen_bonds_accepted": 1, "angle_from_the_leaving_atom": 90}, {"atoms": "Si2–F9", "group": "F", "length_ang": 1.721, "bond_order": 0.49, "charge": -0.65, "hydrogen_bonds_accepted": 0, "angle_from_the_leaving_atom": 178}], "imaginary_modes_counted_as_real_per_cm": ["6i"]}, {"point": "saddle 2", "what": "Between the two ends of its descents, Si2–Si5 breaks.", "unstable_mode_per_cm": "111i", "that_mode_mostly_changes": ["Si2–Si5"], "free_energy_at_25_C_kJ_per_mol": {"ωB97M-V": -0.5, "PBE0-D3(BJ)": 14.7, "r²SCAN-D4": 11.9, "LC-ωPBE-D3(BJ)": 26.9, "ωB97M-V in C-PCM": -6.8}, "energy_without_thermal_terms_by_ωB97M-V_kJ_per_mol": -78.4, "centre": "Si2", "centre's_charge": 1.82, "centre's_neighbours": [{"atoms": "Si2–Si5", "group": "Si(F)(F)(F), which leaves", "length_ang": 2.913, "bond_order": 0.37, "charge": 1.16}, {"atoms": "Si2–O1", "group": "OH", "length_ang": 1.657, "bond_order": 0.71, "charge": -0.91, "hydrogen_bonds_accepted": 0, "angle_from_the_leaving_atom": 76}, {"atoms": "Si2–O3", "group": "OH", "length_ang": 1.65, "bond_order": 0.73, "charge": -0.91, "hydrogen_bonds_accepted": 0, "angle_from_the_leaving_atom": 88}, {"atoms": "Si2–O4", "group": "OH", "length_ang": 1.642, "bond_order": 0.72, "charge": -0.9, "hydrogen_bonds_accepted": 1, "angle_from_the_leaving_atom": 87}, {"atoms": "Si2–F9", "group": "F", "length_ang": 1.654, "bond_order": 0.55, "charge": -0.63, "hydrogen_bonds_accepted": 0, "angle_from_the_leaving_atom": 173}]}, {"point": "intermediate 2", "what": "an intermediate with the bond broken and a new group on the centre", "molecules": "SiH₃O₃F + SiF₃⁻ + 3 H₂O", "free_energy_at_25_C_kJ_per_mol": {"ωB97M-V": -35.8, "PBE0-D3(BJ)": -16.1, "r²SCAN-D4": -19.9, "LC-ωPBE-D3(BJ)": 2.1, "ωB97M-V in C-PCM": -41.2}, "energy_without_thermal_terms_by_ωB97M-V_kJ_per_mol": -114.4, "centre": "Si2", "centre's_charge": 2.0, "centre's_neighbours": [{"atoms": "Si2–Si5", "group": "Si(F)(F)(F), which leaves", "length_ang": 4.927, "bond_order": 0, "charge": 0.97}, {"atoms": "Si2–O1", "group": "OH", "length_ang": 1.626, "bond_order": 0.76, "charge": -0.92, "hydrogen_bonds_accepted": 1, "angle_from_the_leaving_atom": 72}, {"atoms": "Si2–O3", "group": "OH", "length_ang": 1.616, "bond_order": 0.8, "charge": -0.94, "hydrogen_bonds_accepted": 0, "angle_from_the_leaving_atom": 107}, {"atoms": "Si2–O4", "group": "OH", "length_ang": 1.628, "bond_order": 0.76, "charge": -0.93, "hydrogen_bonds_accepted": 0, "angle_from_the_leaving_atom": 49}, {"atoms": "Si2–F9", "group": "F", "length_ang": 1.61, "bond_order": 0.61, "charge": -0.59, "hydrogen_bonds_accepted": 0, "angle_from_the_leaving_atom": 145}]}, {"point": "saddle 3", "what": "Between the two ends of its descents, Si5–O11 forms and H13 moves from O1 to Si5.", "unstable_mode_per_cm": "1109i", "that_mode_mostly_changes": ["O1–H13", "Si5–H13"], "free_energy_at_25_C_kJ_per_mol": {"ωB97M-V": -21.6, "PBE0-D3(BJ)": -16.5, "r²SCAN-D4": -27.2, "LC-ωPBE-D3(BJ)": -0.4, "ωB97M-V in C-PCM": -29.4}, "energy_without_thermal_terms_by_ωB97M-V_kJ_per_mol": -82.0, "centre": "Si2", "centre's_charge": 1.96, "centre's_neighbours": [{"atoms": "Si2–Si5", "group": "Si(F)(F)(F), which leaves", "length_ang": 4.103, "bond_order": 0, "charge": 1.38}, {"atoms": "Si2–O1", "group": "OH", "length_ang": 1.6, "bond_order": 0.87, "charge": -1.01, "hydrogen_bonds_accepted": 1, "angle_from_the_leaving_atom": 38}, {"atoms": "Si2–O3", "group": "OH", "length_ang": 1.641, "bond_order": 0.74, "charge": -0.92, "hydrogen_bonds_accepted": 0, "angle_from_the_leaving_atom": 118}, {"atoms": "Si2–O4", "group": "OH", "length_ang": 1.622, "bond_order": 0.78, "charge": -0.95, "hydrogen_bonds_accepted": 0, "angle_from_the_leaving_atom": 80}, {"atoms": "Si2–F9", "group": "F", "length_ang": 1.63, "bond_order": 0.59, "charge": -0.6, "hydrogen_bonds_accepted": 0, "angle_from_the_leaving_atom": 132}], "other_changing_bonds": [{"atoms": "O1–H13", "length_ang": 1.249, "bond_order": 0.32}, {"atoms": "Si5–H13", "length_ang": 1.766, "bond_order": 0.58}], "other_imaginary_modes_counted_as_real_per_cm": ["27i"]}, {"point": "the products' complex", "molecules": "SiH₂O₃F⁻ + SiHF₃ + 3 H₂O", "free_energy_at_25_C_kJ_per_mol": {"ωB97M-V": -94.3, "PBE0-D3(BJ)": -74.3, "r²SCAN-D4": -95.8, "LC-ωPBE-D3(BJ)": -72.6, "ωB97M-V in C-PCM": -97.1}, "energy_without_thermal_terms_by_ωB97M-V_kJ_per_mol": -166.0, "centre": "Si2", "centre's_charge": 1.93, "centre's_neighbours": [{"atoms": "Si2–Si5", "group": "SiH(F)(F)(F), which leaves", "length_ang": 3.64, "bond_order": 0, "charge": 1.83}, {"atoms": "Si2–O1", "group": "O", "length_ang": 1.572, "bond_order": 1.01, "charge": -1.1, "hydrogen_bonds_accepted": 2}, {"atoms": "Si2–O3", "group": "OH", "length_ang": 1.631, "bond_order": 0.75, "charge": -0.95, "hydrogen_bonds_accepted": 0}, {"atoms": "Si2–O4", "group": "OH", "length_ang": 1.673, "bond_order": 0.65, "charge": -0.88, "hydrogen_bonds_accepted": 0}, {"atoms": "Si2–F9", "group": "F", "length_ang": 1.63, "bond_order": 0.59, "charge": -0.6, "hydrogen_bonds_accepted": 0}]}], "barrier": {"at_25_C_kJ_per_mol": {"ωB97M-V": 22.7, "PBE0-D3(BJ)": 29.4, "r²SCAN-D4": 25.5, "LC-ωPBE-D3(BJ)": 32.9, "ωB97M-V in C-PCM": 22.0}, "range_over_the_methods_kJ_per_mol": 10.9, "that_range_as_percent_of_ωB97M-V's_barrier": 48, "by_ωB97M-V_it_runs": "from the separate reactants to saddle 1", "its_parts_by_ωB97M-V_kJ_per_mol": {"energy_in_a_vacuum": -168.0, "the_continuum": 114.9, "zero_point_energy": 14.0, "thermal_enthalpy": -4.9, "minus_T_times_entropy": 66.8}, "the_same_rise_by_the_structures'_B3LYP-D4_kJ_per_mol": 31.2}, "rates": [{"celsius": 25, "barrier_by_ωB97M-V_kJ_per_mol": 22.7, "log10_of_the_rate_per_second_with_1_mol_per_L_of_etchant": {"ωB97M-V": 8.8, "PBE0-D3(BJ)": 7.6, "r²SCAN-D4": 8.3, "LC-ωPBE-D3(BJ)": 7.0, "ωB97M-V in C-PCM": 8.9}, "log10_of_the_dilute_rate_constant_from_the_separate_reactants_by_ωB97M-V_L_per_mol_s": 8.8}, {"celsius": 80, "barrier_by_ωB97M-V_kJ_per_mol": 34.7, "log10_of_the_rate_per_second_with_1_mol_per_L_of_etchant": {"ωB97M-V": 7.7, "PBE0-D3(BJ)": 6.9, "r²SCAN-D4": 8.1, "LC-ωPBE-D3(BJ)": 6.2, "ωB97M-V in C-PCM": 8.6}}], "net_reaction": {"about": "That bond's reaction with the neutral reagent, between separate molecules in the continuum with no explicit water, each at 1 mol/L but for water, which is pure. Against eight measured equilibria, ωB97M-V's net reactions are 28 kJ/mol (109%) too favourable for the four in which HF replaces a borate's OH, and 6 (47%) off on average for the rest. Against the NBS tables (Wagman et al., J. Phys. Chem. Ref. Data 11, Suppl. 2, 1982), ωB97M-V in SMD hydrates a lone HF 14 kJ/mol (43%) too weakly, and a water 4 kJ/mol (16%) too strongly, which by itself makes the side with HF too high.", "smiles": "F + O[Si](O)(O)[Si](F)(F)F >> F[SiH](F)F + O[Si](O)(O)F", "free_energy_at_25_C_kJ_per_mol": {"ωB97M-V": -172.8, "PBE0-D3(BJ)": -153.5, "r²SCAN-D4": -170.5, "LC-ωPBE-D3(BJ)": -158.1, "CCSD(T)": -173.7, "ωB97M-V in C-PCM": -173.6}, "energy_without_thermal_terms_by_ωB97M-V_kJ_per_mol": -162.4}, "other_saddles_or_held_points": {"about": "These are the structures' own B3LYP-D4 energies, with no thermal terms, above the reactants' complex. None is on the paths above.", "list": [{"between": ["intermediate 2", "an intermediate with the bond broken and a new group on the centre"], "is_a_saddle": true, "energy_kJ_per_mol": 15.9, "changing_bonds_ang": ["Si–O 2.28"]}, {"between": ["the products' complex", "an intermediate with the bond broken and a new group on the centre"], "is_a_saddle": true, "energy_kJ_per_mol": 21.1, "changing_bonds_ang": ["O–H 1.22", "Si–H 1.81"]}, {"between": ["intermediate 1", "a side reaction's product"], "is_a_saddle": true, "energy_kJ_per_mol": 29.1, "changing_bonds_ang": ["Si–F 2.17", "Si–F 2.58"]}]}, "starts_in_the_search": 8553, "series": ["Si(OH)₃ bound to a substituted Si, in which what changes is the group that leaves", "Si(OH)₃–SiF₃ with each etchant"], "structures_ang": {"the separate cluster": ["O 1.363 -0.586 1.087", "Si 0.091 0.315 0.614", "O -1.207 0.254 1.600", "O 0.373 1.918 0.498", "Si -0.400 -0.591 -1.482", "F 0.739 -0.324 -2.577", "F -1.744 0.005 -2.119", "F -0.609 -2.180 -1.470", "H 1.799 -0.452 1.944", "H -1.542 -0.602 1.909", "H 1.137 2.242 -0.004"], "the reactants' complex": ["O -1.314 0.720 0.233", "Si -0.657 -0.735 0.579", "O 0.918 -0.632 0.958", "O -1.009 -1.814 -0.588", "Si -1.730 -1.615 2.457", "F -3.327 -1.745 2.307", "F -1.253 -3.089 2.890", "F -1.527 -0.726 3.782", "F 2.207 1.318 0.064", "O 0.221 2.850 0.720", "O 0.239 -1.356 -2.891", "O 1.488 1.011 -2.423", "H -0.811 1.550 0.472", "H 1.481 0.146 0.613", "H -0.566 -1.693 -1.480", "H 0.288 3.093 1.656", "H 1.065 2.360 0.511", "H 0.932 -2.012 -3.059", "H 0.723 -0.502 -2.729", "H 0.857 1.726 -2.597", "H 1.774 1.145 -1.477"], "saddle 1": ["O -0.522 0.488 1.069", "Si -0.058 -1.032 0.727", "O 1.560 -1.349 0.702", "O -1.010 -1.910 -0.295", "Si -0.625 -2.068 2.751", "F 0.030 -1.395 4.063", "F -2.205 -2.076 3.079", "F -0.205 -3.621 2.873", "F 0.608 -0.222 -1.460", "O 2.147 1.871 -1.255", "O -0.397 2.703 -0.443", "O -1.315 1.141 -2.572", "H -0.451 1.278 0.462", "H 1.980 -1.076 -0.133", "H -0.850 -1.691 -1.229", "H 2.749 1.724 -0.510", "H 1.630 1.023 -1.342", "H 0.553 2.634 -0.689", "H -0.858 2.335 -1.231", "H -0.608 0.549 -2.193", "H -2.152 0.695 -2.373"], "intermediate 1": ["O 1.718 1.727 -2.187", "Si 0.894 1.363 -0.767", "O -0.726 1.801 -0.586", "O 1.642 0.423 0.423", "Si 0.182 -0.650 -1.906", "F -0.831 -1.698 -1.174", "F 1.380 -1.653 -2.381", "F -0.600 -0.397 -3.317", "F 1.424 2.816 -0.013", "O 0.926 -1.885 1.708", "O -2.842 0.350 0.593", "O -1.775 -1.728 2.133", "H 2.211 2.564 -2.179", "H -0.867 2.672 -0.181", "H 1.192 -1.077 1.207", "H 1.159 -2.629 1.131", "H 2.118 0.931 1.100", "H -2.080 0.808 0.180", "H -2.444 -0.365 1.137", "H -0.797 -1.797 1.996", "H -1.884 -1.576 3.083"], "saddle 2": ["O 2.436 -0.365 -0.013", "Si 1.419 -0.487 -1.316", "O 1.386 -1.883 -2.196", "O 0.124 0.521 -1.372", "Si 0.039 -1.924 0.809", "F 0.811 -3.200 1.543", "F -1.512 -2.541 0.837", "F -0.101 -0.952 2.167", "F 2.347 0.353 -2.398", "O -2.353 0.139 -0.408", "O -1.589 1.499 1.867", "O 0.274 2.784 0.256", "H 3.253 0.132 -0.182", "H 0.882 -2.614 -1.812", "H -0.767 0.252 -1.025", "H -2.229 0.630 0.443", "H -2.624 -0.755 -0.146", "H -1.070 0.747 2.203", "H -0.931 2.039 1.368", "H 0.270 2.062 -0.413", "H -0.067 3.562 -0.211"], "intermediate 2": ["O -0.409 0.299 1.597", "Si 1.107 -0.280 1.697", "O 1.084 -1.896 1.729", "O 2.095 0.389 0.590", "Si 0.290 1.056 -2.974", "F 1.073 -0.005 -1.884", "F 0.336 2.385 -1.904", "F -1.278 0.573 -2.521", "F 1.770 0.147 3.100", "O -0.280 -3.091 -0.216", "O -0.807 2.698 0.584", "O -2.023 -0.999 -0.331", "H -0.335 3.407 1.047", "H 0.604 -2.387 0.999", "H 1.811 0.323 -0.346", "H 0.239 -3.133 -1.034", "H -0.958 -2.383 -0.373", "H -0.394 2.653 -0.304", "H -0.545 1.237 1.263", "H -1.814 -0.462 -1.120", "H -1.566 -0.532 0.400"], "saddle 3": ["O -0.044 1.560 -0.219", "Si -1.210 1.368 -1.298", "O -2.298 2.593 -1.394", "O -2.131 0.045 -1.120", "Si -0.034 0.136 2.435", "F -0.976 -1.217 2.556", "F 1.416 -0.494 2.884", "F -0.465 0.898 3.825", "F -0.492 1.292 -2.760", "O 2.399 0.546 -0.755", "O -1.044 -2.218 -0.235", "O 1.667 -2.068 -0.458", "H -0.091 0.999 0.895", "H 1.521 0.991 -0.622", "H -1.706 -0.805 -0.805", "H 2.656 0.752 -1.666", "H -1.961 3.498 -1.460", "H -0.055 -2.173 -0.315", "H -1.210 -2.201 0.721", "H 1.966 -1.128 -0.566", "H 2.093 -2.375 0.357"], "the products' complex": ["O -0.587 -0.605 -1.812", "Si -1.115 0.749 -1.213", "O -2.060 0.692 0.115", "O 0.099 1.833 -0.822", "Si 1.189 1.762 1.416", "F 1.179 0.203 1.066", "F 2.281 2.523 0.532", "F 1.907 1.754 2.862", "F -2.025 1.570 -2.288", "O -0.661 -2.787 -0.328", "O -1.743 -1.424 1.750", "O 2.083 -0.885 -1.816", "H 2.337 -0.633 -0.917", "H -1.946 -0.067 0.748", "H 0.783 1.974 -1.494", "H -0.618 -1.972 -0.918", "H 0.260 -3.062 -0.212", "H -1.296 -2.014 1.087", "H -1.074 -1.250 2.429", "H 1.091 -0.773 -1.826", "H -0.085 2.414 1.638"]}, "run_times": ["search by a learned potential (OrbMol-v2) plus a model of solvation, 3 runs (10 to 21 atoms): 85 to 1,388 s each on 16 vCPUs (Intel Xeon).", "convergence of saddles, with the descents to their ends, by B3LYP-D4 in C-PCM water, in PySCF, 5 runs (21 atoms): 532 to 987 s each on 8 vCPUs (AMD EPYC, Intel Xeon).", "relaxation of the lowest candidates by B3LYP-D4 in C-PCM water, in PySCF, 4 runs (21 atoms): 344 to 557 s each on 8 vCPUs (AMD EPYC).", "vibrations by B3LYP-D4 in C-PCM water, in PySCF, 7 runs (21 atoms): 512 to 782 s each on 16 vCPUs (AMD EPYC, Intel Xeon).", "def2-TZVPD single points in PySCF, in four functionals in SMD water, and in ωB97M-V also in C-PCM and a vacuum, 14 runs (2 to 21 atoms): 11 to 879 s each on 4 vCPUs (AMD EPYC, Intel Xeon).", "relaxation of the lowest candidates by B3LYP-D4 in C-PCM water, in PySCF, 5 runs (2 to 11 atoms): 12 to 205 s each on 4 vCPUs (AMD EPYC, Intel Xeon).", "vibrations by B3LYP-D4 in C-PCM water, in PySCF, 5 runs (2 to 11 atoms): 7 to 321 s each on 4 vCPUs (AMD EPYC, Intel Xeon).", "search by a learned potential (OrbMol-v2) plus a model of solvation, 3 runs (2 to 8 atoms): 11 to 142 s each on 4 vCPUs (AMD EPYC)."]}